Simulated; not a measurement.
{"formula": "Ba2AgNi3F12", "space_group": "C2/m", "property": "a calculation that gave no result", "of": {"calculation": "magnetocrystalline anisotropy", "settings": {"functional": "r2SCAN", "self-consistent": false}}, "method": {"name": "magnetocrystalline anisotropy, for the crystal as relaxed in r²SCAN+U (U = 2.4 eV on Ni)", "program": "dft"}, "notes": ["The remaining notes are on the crystal's structure and ground state.", "r²SCAN+U can choose the wrong magnetic order, or give one to a crystal that really has none."], "caution": "The crystal's structure or ground state is in some doubt; see the notes after the results.", "structure": {"cell": {"a": 11.837, "b": 7.143, "c": 7.249, "beta": 123.72}, "sites": [["Ag", "2a", 0, 0, 0], ["Ba", "4i", 0.3947, 0, 0.6452], ["Ni", "2c", 0, 0, 0.5], ["Ni", "4e", 0.25, 0.25, 0], ["F", "4i", 0.1577, 0, 0.4895], ["F", "4i", 0.325, 0, 0.0119], ["F", "8j", 0.0694, 0.2172, 0.7187], ["F", "8j", 0.16, 0.1962, 0.1663]], "relaxed_in": "r²SCAN+U (U = 2.4 eV on Ni)", "starting_structure": "a calculated one from the Alexandria database"}, "ground_state": {"method": "r²SCAN+U", "program": "dft", "energy_above_hull_meV_per_atom": 79, "magnetic_order": "ferrimagnetic"}, "notes_on_the_results": {"notes": ["The anisotropy is not settled, since the spins' response to spin–orbit coupling comes out unstable. An unstable response may be the method's fault, or the calculated collinear order may be no minimum.", "The remaining notes are on the crystal's structure and ground state.", "The crystal's relaxation moved far from the starting structure.", "The crystal's relaxation began in space group R-3m with 18 atoms in the primitive cell, and didn't keep that symmetry.", "The crystal has moments on Ag, which has no U, and in our tests on such compounds the gap in r²SCAN+U was typically a third of HSE06's."]}, "run_times": {"this_calculation": ["r²SCAN single point with force-theorem magnetic anisotropy, stopped by an error, 3 runs (18 atoms, 60 k-points, spin-polarised): 42 to 82 s each on 16 vCPUs (AMD EPYC), summing to 2.8 min."]}}